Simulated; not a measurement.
{"material": "amorphous SiO₂/largely crystalline HfO₂ with an oxide layer of Zr, at 10.9×10¹⁴ cations/cm²", "family": "thinner and thicker dipole layers between amorphous silica and largely crystalline hafnia", "design": {"dopant": "Zr", "codopant": null, "share": 50, "cations": 12}, "added_cations_1e14_per_cm2": {"Zr": 10.88}, "method": "Learned potentials made this structure. NEP89 quenched the two films, and PET-MAD relaxed them, and then, with every mass set to 25 u, melted the middle of the stack at 5000 K, held it at 3200 K for 4.5 ps, cooled it to 1400 K in 9 ps and then to 100 K, and relaxed it. r²SCAN at 500 eV (PAW, Γ point, dipole correction) then relaxed it for up to 12 steps, towards 0.12 eV/Å. Atoms tagged 0 stayed where the potentials put them, and those tagged 2 moved as one body. The undoped stacks' and crystalline oxides' values were calculated beforehand in the DFT code, with the same PAW files. A threshold shift is the vacuum step of a blank, which is the same stack with a layer of HfO₂, less this stack's. The blank's layer has as many cations as this one. What HSE06 adds to the blank is taken from a blank with eight. No cell was tested for whether bonds still join the silica to the hafnia.", "check_against_measurements": "At this dose the method failed its check. With La, Al and Y, mean shifts from the blank were 0.37 V off, where predicting no shift gives 0.29, though the three came out in the measured order. From the stack with no layer, which wasn't the check's zero, they were 0.20 V off. The measured values were interpolated or scaled from other doses, and the other elements and quantities are unchecked at this one. No measured shift was compared for Zr.", "limits": "There is no silicon channel, gate metal or fixed charge, and the layer was put at the interface by hand. The potentials have no explicit long-range electrostatics. PET-MAD's energies favour large dipoles more than r²SCAN's do, so it probably exaggerates differences between layers. The slab's free faces can set its gap. The melt's height is fixed by an assumed volume for each oxide, which the added thickness mostly repeats.", "note": "This is one small glass. Its step scatters from glass to glass by 0.6 to 1.2 V, depending on the layer, so only the mean of many is a prediction. A state's shares are as the DFT code divides it among the atoms, and another division would give other shares.", "zero_of_the_shifts": "The blank only adds HfO₂ to HfO₂, which should shift nothing, yet its vacuum step lies 0.41 ± 0.05 V from that of the stack with no layer, for an unknown cause. So the zero of these shifts is unsure by about that much, and those from the blank were mostly more negative than the measured ones. This layer's mean shift is negative from the blank and positive from the stack with no layer, so the calculation doesn't show which way it moves a threshold.", "threshold_shift_of_all_cells_V": {"mean": -0.118, "standard_error": 0.066, "cells": 128, "mean_from_the_stack_with_no_layer": 0.292}, "r2SCAN": {"vacuum_step_hafnia_less_silica_eV": -1.714, "slab_gap_eV": 4.039, "highest_filled_state_shares": {"Si": 0.03, "O": 0.96, "Hf": 0.0, "Zr": 0.0}, "lowest_empty_state_shares": {"Si": 0.0, "O": 0.32, "Hf": 0.07, "Zr": 0.61}, "threshold_shift_V": -0.257, "largest_force_left_eV_per_angstrom": 0.09, "dopants": {"Zr": {"effective_coordination_number": 5.36, "oxygen_bond_angstrom": 2.095, "share_of_its_oxygens_on_Si": 0.35, "share_of_its_oxygens_on_Hf": 0.48}}, "Si_O_Si_bridges": 41, "oxygens_on_one_Si": 14, "O_O_bonds": 0}, "structure_from_the_learned_potentials": {"cell_angstrom": [10.5, 10.5, 30.0], "elements": "Si O Si O O Si Si O Si O O O O Si O Si O O O O Si O Si O O Si Si Si O O O O Si O O Si O O O Si O O O Si O Si O O O O O O O Si Si O O O O O O O Si Si Si O Si O O Si O O O Hf O O O Hf Hf O Hf O O O O O O O O O O Hf O O O Hf O O O Hf O O O O O Hf O O O Hf O Hf O Hf Hf O Hf O O O O O Hf Hf O Hf Hf O O O Hf O Hf Hf O O Hf O O O Hf O Hf Hf Zr O O O Zr O O O Zr O Zr O O O Zr O O O Zr O O O Zr Zr Zr Zr O O O O Zr Zr O O O O", "tags": "000011000110111111111010000111101010110101001101010011001110000000001100122111212212122122211111112122112221221221221211122211112212211221222111111111111111111111111111111111111111", "positions_angstrom": [[4.75, 7.036, 8.511], [2.42, 5.132, 5.765], [0.911, 1.338, 6.03], [9.968, 1.146, 5.261], [6.066, 2.59, 11.958], [7.415, 5.627, 9.231], [4.015, 5.354, 6.143], [6.361, 6.863, 8.721], [9.177, 10.267, 5.694], [10.192, 8.061, 9.687], [5.135, 9.786, 12.635], [8.077, 5.046, 7.864], [2.23, 3.933, 12.392], [3.478, 10.077, 12.632], [6.838, 4.278, 10.015], [4.609, 5.963, 14.029], [3.248, 4.765, 10.136], [5.603, 7.222, 13.786], [4.518, 0.246, 9.103], [2.138, 8.956, 9.006], [1.855, 4.777, 9.246], [4.184, 5.686, 7.752], [3.572, 9.452, 9.642], [8.884, 2.545, 7.976], [4.571, 6.675, 5.354], [6.017, 2.934, 6.118], [1.333, 4.062, 6.358], [7.07, 2.813, 10.71], [2.376, 6.512, 11.905], [8.519, 6.217, 10.258], [3.077, 10.008, 11.087], [9.097, 10.41, 7.334], [0.764, 3.65, 11.768], [2.568, 8.235, 5.374], [4.528, 5.142, 12.611], [8.727, 3.839, 7.002], [8.574, 2.502, 11.24], [6.804, 1.515, 9.73], [7.56, 3.459, 5.913], [9.254, 7.527, 10.929], [10.188, 4.301, 6.365], [7.185, 0.085, 13.957], [1.618, 2.688, 5.524], [0.97, 7.788, 8.726], [1.531, 6.298, 8.831], [9.708, 1.326, 11.259], [4.386, 8.223, 7.45], [0.602, 2.061, 11.605], [6.209, 0.022, 7.37], [9.733, 0.706, 9.761], [0.701, 8.116, 7.192], [10.209, 9.089, 5.173], [0.686, 4.29, 10.268], [3.153, 5.104, 11.746], [6.171, 10.5, 5.74], [0.667, 1.459, 7.63], [7.944, 8.38, 11.455], [7.118, 7.95, 16.897], [4.319, 7.94, 9.833], [5.818, 1.536, 5.278], [7.659, 10.104, 5.164], [1.819, 3.884, 7.88], [4.148, 8.184, 5.828], [5.887, 1.155, 8.479], [1.2, 8.951, 5.888], [4.926, 4.071, 5.725], [9.696, 1.158, 8.22], [5.078, 9.391, 5.238], [10.14, 4.293, 12.732], [9.544, 4.034, 14.224], [1.77, 10.483, 5.9], [5.759, 2.565, 7.688], [3.74, 5.51, 17.846], [4.35, 2.486, 24.412], [0.349, 9.49, 22.824], [6.74, 4.24, 21.122], [1.596, 0.703, 21.136], [5.516, 9.394, 20.703], [7.016, 7.736, 23.309], [1.853, 9.378, 18.986], [4.352, 5.985, 24.411], [3.206, 0.737, 24.834], [9.526, 0.591, 21.064], [5.648, 7.735, 24.781], [1.914, 6.228, 19.495], [0.352, 5.988, 22.823], [5.6, 9.489, 22.825], [9.141, 5.595, 19.678], [0.397, 4.236, 24.778], [8.126, 2.486, 23.02], [8.128, 5.987, 23.018], [2.566, 4.282, 19.223], [4.288, 7.554, 20.412], [7.007, 9.36, 19.188], [0.343, 3.692, 15.186], [5.492, 5.97, 20.795], [4.702, 7.779, 17.145], [1.423, 7.877, 21.294], [8.456, 4.236, 24.831], [0.328, 6.259, 20.706], [5.597, 2.488, 22.825], [3.208, 7.737, 24.833], [9.877, 10.316, 18.725], [4.467, 0.797, 17.159], [0.346, 2.485, 22.821], [9.601, 2.485, 24.408], [3.205, 4.237, 24.836], [7.314, 0.561, 17.184], [5.647, 4.235, 24.781], [9.604, 9.485, 24.412], [6.732, 7.708, 21.202], [9.601, 5.985, 24.409], [0.4, 0.737, 24.78], [7.955, 4.137, 18.791], [1.764, 4.237, 23.308], [2.878, 9.487, 23.021], [3.141, 0.745, 18.776], [5.6, 5.986, 22.824], [4.403, 9.508, 18.89], [8.684, 5.323, 14.694], [1.222, 4.223, 21.01], [8.458, 0.738, 24.836], [4.352, 9.487, 24.41], [7.014, 0.736, 23.31], [6.488, 5.992, 19.023], [0.378, 9.565, 20.607], [8.266, 7.371, 18.84], [0.079, 9.02, 15.214], [2.875, 2.487, 23.023], [2.879, 5.985, 23.021], [5.356, 2.588, 20.626], [5.648, 0.738, 24.783], [1.764, 0.736, 23.306], [3.189, 7.672, 18.594], [4.15, 4.385, 20.643], [8.126, 9.487, 23.028], [1.766, 7.736, 23.307], [4.041, 2.734, 18.766], [8.457, 7.734, 24.835], [0.399, 7.738, 24.78], [7.014, 4.236, 23.307], [9.147, 2.738, 19.817], [8.169, 0.82, 19.571], [0.328, 2.286, 20.752], [4.598, 2.859, 16.716], [1.692, 0.761, 17.11], [0.533, 6.441, 15.041], [9.604, 7.963, 20.294], [0.689, 2.609, 16.848], [1.899, 7.572, 17.026], [2.774, 3.411, 16.232], [5.198, 5.156, 15.318], [0.541, 9.519, 17.187], [8.144, 5.819, 17.276], [9.255, 10.304, 14.339], [4.312, 0.819, 20.551], [3.616, 1.053, 13.308], [10.245, 7.411, 12.225], [5.898, 9.589, 17.426], [5.808, 2.195, 15.184], [9.084, 3.14, 17.349], [6.807, 0.605, 21.149], [9.128, 7.022, 15.692], [3.064, 6.302, 14.499], [8.271, 8.363, 14.401], [2.519, 9.07, 13.444], [7.786, 2.23, 16.113], [5.947, 6.113, 16.974], [5.6, 1.339, 13.378], [1.989, 5.628, 16.24], [9.734, 0.987, 15.929], [9.714, 7.879, 17.532], [1.54, 2.391, 19.07], [8.547, 2.728, 14.304], [6.785, 8.632, 13.037], [1.415, 7.411, 13.374], [6.438, 3.825, 17.207], [1.054, 4.535, 17.699], [9.584, 0.22, 12.432], [6.776, 2.36, 19.244]]}, "structure_after_r2SCAN": {"cell_angstrom": [10.5, 10.5, 30.0], "elements": "Si O Si O O Si Si O Si O O O O Si O Si O O O O Si O Si O O Si Si Si O O O O Si O O Si O O O Si O O O Si O Si O O O O O O O Si Si O O O O O O O Si Si Si O Si O O Si O O O Hf O O O Hf Hf O Hf O O O O O O O O O O Hf O O O Hf O O O Hf O O O O O Hf O O O Hf O Hf O Hf Hf O Hf O O O O O Hf Hf O Hf Hf O O O Hf O Hf Hf O O Hf O O O Hf O Hf Hf Zr O O O Zr O O O Zr O Zr O O O Zr O O O Zr O O O Zr Zr Zr Zr O O O O Zr Zr O O O O", "tags": "000011000110111111111010000111101010110101001101010011001110000000001100122111212212122122211111112122112221221221221211122211112212211221222111111111111111111111111111111111111111", "positions_angstrom": [[4.75, 7.036, 8.511], [2.42, 5.132, 5.765], [0.911, 1.338, 6.03], [9.968, 1.146, 5.261], [6.028, 2.645, 11.896], [7.411, 5.637, 9.217], [4.015, 5.354, 6.143], [6.361, 6.863, 8.721], [9.177, 10.267, 5.694], [10.175, 8.076, 9.659], [5.059, 9.783, 12.646], [8.077, 5.046, 7.864], [2.149, 4.079, 12.397], [3.42, 10.135, 12.594], [6.819, 4.296, 9.985], [4.546, 6.006, 13.971], [3.211, 4.796, 10.121], [5.63, 7.215, 13.898], [4.52, 0.245, 9.099], [2.138, 8.946, 8.996], [1.833, 4.785, 9.224], [4.184, 5.686, 7.752], [3.568, 9.452, 9.624], [8.884, 2.545, 7.976], [4.571, 6.675, 5.354], [6.017, 2.934, 6.118], [1.333, 4.062, 6.358], [7.06, 2.838, 10.67], [2.308, 6.634, 11.814], [8.503, 6.231, 10.25], [3.045, 10.029, 11.05], [9.097, 10.41, 7.334], [0.71, 3.728, 11.743], [2.568, 8.235, 5.374], [4.482, 5.27, 12.518], [8.727, 3.839, 7.002], [8.561, 2.541, 11.195], [6.807, 1.513, 9.725], [7.56, 3.459, 5.913], [9.21, 7.569, 10.884], [10.188, 4.301, 6.365], [7.127, 0.101, 13.869], [1.618, 2.688, 5.524], [0.97, 7.788, 8.726], [1.509, 6.296, 8.801], [9.704, 1.383, 11.232], [4.386, 8.223, 7.45], [0.572, 2.128, 11.66], [6.209, 0.022, 7.37], [9.766, 0.73, 9.758], [0.701, 8.116, 7.192], [10.209, 9.089, 5.173], [0.653, 4.288, 10.217], [3.077, 5.222, 11.698], [6.171, 10.5, 5.74], [0.667, 1.459, 7.63], [7.883, 8.426, 11.374], [7.108, 8.057, 16.701], [4.315, 7.94, 9.832], [5.818, 1.536, 5.278], [7.659, 10.104, 5.164], [1.819, 3.884, 7.88], [4.148, 8.184, 5.828], [5.887, 1.155, 8.479], [1.2, 8.951, 5.888], [4.926, 4.071, 5.725], [9.696, 1.158, 8.22], [5.078, 9.391, 5.238], [10.03, 4.416, 12.596], [9.422, 4.14, 14.075], [1.77, 10.483, 5.9], [5.759, 2.565, 7.688], [3.617, 5.607, 17.656], [4.274, 2.595, 24.196], [0.273, 9.599, 22.608], [6.678, 4.355, 20.886], [1.526, 0.812, 20.944], [5.456, 9.5, 20.488], [6.94, 7.845, 23.093], [1.835, 9.475, 18.815], [4.276, 6.094, 24.195], [3.13, 0.846, 24.618], [9.459, 0.698, 20.858], [5.572, 7.844, 24.566], [1.839, 6.335, 19.291], [0.276, 6.097, 22.607], [5.524, 9.598, 22.609], [9.052, 5.714, 19.518], [0.321, 4.345, 24.562], [8.05, 2.595, 22.804], [8.052, 6.096, 22.802], [2.48, 4.381, 19.045], [4.222, 7.668, 20.23], [6.953, 9.443, 18.994], [0.217, 3.751, 15.009], [5.416, 6.076, 20.585], [4.689, 7.848, 16.984], [1.364, 7.984, 21.083], [8.38, 4.346, 24.615], [0.257, 6.377, 20.504], [5.521, 2.597, 22.609], [3.132, 7.846, 24.617], [9.853, 10.399, 18.546], [4.44, 0.93, 16.97], [0.27, 2.594, 22.605], [9.525, 2.594, 24.192], [3.129, 4.346, 24.62], [7.305, 0.64, 17.06], [5.571, 4.344, 24.565], [9.528, 9.595, 24.196], [6.672, 7.806, 20.988], [9.525, 6.094, 24.193], [0.324, 0.847, 24.565], [7.896, 4.242, 18.628], [1.688, 4.346, 23.092], [2.802, 9.596, 22.805], [3.1, 0.855, 18.532], [5.524, 6.095, 22.608], [4.364, 9.614, 18.673], [8.579, 5.436, 14.551], [1.154, 4.323, 20.806], [8.382, 0.848, 24.62], [4.276, 9.596, 24.194], [6.938, 0.846, 23.094], [6.396, 6.133, 18.804], [0.323, 9.673, 20.404], [8.199, 7.492, 18.685], [0.05, 9.065, 15.069], [2.799, 2.596, 22.807], [2.803, 6.095, 22.806], [5.284, 2.69, 20.4], [5.572, 0.847, 24.567], [1.688, 0.845, 23.09], [3.154, 7.773, 18.407], [4.08, 4.5, 20.447], [8.05, 9.596, 22.812], [1.69, 7.846, 23.091], [3.979, 2.864, 18.561], [8.381, 7.843, 24.619], [0.323, 7.847, 24.564], [6.938, 4.346, 23.091], [9.071, 2.841, 19.641], [8.114, 0.915, 19.361], [0.259, 2.383, 20.541], [4.548, 3.047, 16.522], [1.639, 0.824, 16.909], [0.485, 6.486, 14.935], [9.538, 8.075, 20.126], [0.636, 2.68, 16.643], [1.866, 7.718, 16.847], [2.673, 3.48, 16.058], [5.023, 5.089, 15.234], [0.549, 9.544, 17.037], [8.111, 5.924, 17.118], [9.21, 10.344, 14.232], [4.247, 0.931, 20.326], [3.586, 1.136, 13.2], [10.175, 7.49, 12.195], [5.855, 9.69, 17.215], [5.77, 2.265, 15.069], [9.022, 3.233, 17.195], [6.74, 0.705, 20.933], [9.084, 7.1, 15.57], [3.017, 6.422, 14.395], [8.246, 8.419, 14.264], [2.446, 9.181, 13.437], [7.737, 2.316, 15.97], [5.959, 6.218, 16.755], [5.566, 1.378, 13.294], [1.957, 5.702, 16.12], [9.655, 1.109, 15.737], [9.688, 7.953, 17.402], [1.477, 2.475, 18.86], [8.404, 2.856, 14.145], [6.73, 8.638, 12.965], [1.349, 7.517, 13.318], [6.403, 3.971, 17.05], [0.971, 4.623, 17.523], [9.546, 0.233, 12.348], [6.706, 2.451, 19.035]]}, "run_times": ["melt and quench of 2 cells with the learned potential PET-MAD, 64 runs (180 atoms): 3,702 to 5,894 s each on 4 vCPUs (AMD EPYC, Intel Xeon).", "r²SCAN relaxation, 128 runs (180 atoms): 91 to 1,520 s each on 16 vCPUs (AMD EPYC, Intel Xeon).", "HSE06 single point, 4 runs (180 atoms): 464 to 622 s each on 16 vCPUs (AMD EPYC)."]}